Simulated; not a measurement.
{"formula": "Pd3Ag2S", "space_group": "P4_132", "property": "orbital make-up of the electronic states", "method": {"name": "r²SCAN, with Löwdin's projections of the states", "program": "our DFT code", "known_error": "In our tests on 61 crystals, our DFT code and VASP agreed within 0.05 eV on a centre and 1 point on a share nine times in ten, but another choice of orbitals often changes a share by 10 to 60% of itself, and typically moves a centre by 0.1 eV, or by 0.3 for an early metal's d and 0.7 for a metal's p."}, "notes": ["Our DFT code projects the states on free atoms' orbitals, made orthogonal by Löwdin's method, and our own script averages over energy, so counts and shares are approximate.", "A shell's centre is the mean energy of the middle 80% of its filled states, over all its element's atoms, and its marks are the means around their 10% and 90% points. Its count includes its share of the bonds, so a formally empty shell has one too.", "Energies are from the Fermi level, and states are counted down to −12 eV, or −17 for S 3p. A shell may have gaps between its marks, so its centre is a mean and needn't be a level. Weight in a distant band can pull a mark far out, and the centre too.", "Densities of states are of both spins, and are converged to about 5%, except beside narrow peaks and in dips. Those at the Fermi level are averaged over about 0.1 eV, so beside a steep edge they take in its tail.", "The rest of the states lies in shells that aren't named, such as most elements' outer s, or in no orbital, as between the atoms. Most metals' empty p shells aren't projected on, so their neighbours' counts and shares take in part of that weight."], "values": {"filled_shells": {"Pd 4d": {"electrons_per_atom": 9.3, "centre_eV": -3.03, "lower_mark_eV": -5.6, "upper_mark_eV": -1.6}, "Ag 4d": {"electrons_per_atom": 9.9, "centre_eV": -4.45, "lower_mark_eV": -5.5, "upper_mark_eV": -2.8}, "S 3p": {"electrons_per_atom": 4.4, "centre_eV": -6.14, "lower_mark_eV": -8.1, "upper_mark_eV": -1.1}}, "states_at_the_fermi_level_per_eV_per_atom": 0.39, "mean_states_per_eV_per_atom_in_ranges_from_the_fermi_level": {"−1.5 to 0 eV": 0.4, "−0.3 to 0 eV": 0.44, "0 to 0.3 eV": 0.26, "0 to 1.5 eV": 0.29}, "shares_at_the_fermi_level_percent": {"Pd 4d": 52, "S 3p": 22, "Ag 4d": 2, "the rest": 24}, "states_at_the_fermi_level_per_eV_per_atom_of_its_element": {"Pd 4d": 0.41, "Ag 4d": 0.02, "S 3p": 0.52}}, "structure": {"cell": {"a": 7.284}, "sites": [["Pd", "12d", 0.125, 0.1946, 0.4446], ["Ag", "8c", 0.0586, 0.0586, 0.0586], ["S", "4a", 0.375, 0.375, 0.375]], "relaxed_in": "r²SCAN", "starting_structure": "a calculated one from the Materials Cloud three-dimensional crystals database, as copied in the data set Massive Atomic Diversity"}, "ground_state": {"method": "r²SCAN", "program": "our DFT code", "energy_above_hull_meV_per_atom": 0, "magnetic_order": "none"}, "notes_on_the_results": {"notes": ["Within 1.5 eV of the Fermi level the density of states, per eV and atom and averaged over about 0.1 eV, is highest (0.82) at −1.45 eV. Within 1.5 eV of the Fermi level it is lowest (0.15) at +0.30 eV."]}, "run_times": {"this_property": ["Our DFT code, r²SCAN single point with density of states (24 atoms, 5×5×5 k-mesh, 9×9×9 k-mesh for the density of states): 50 s on 16 vCPUs (AMD EPYC)."]}}